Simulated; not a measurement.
{"formula": "C4H9CuNO3", "space_group": "P2_1/c", "property": "band gap and magnetic moments under pressure", "method": {"name": "r²SCAN+rVV10, from cells of slightly less and more volume with the shape and atoms relaxed, at 0 K", "program": "dft", "known_error": "In our tests of r²SCAN on nine mostly stiff crystals without moments, the gap's dE/d ln V was on average 1.0 eV from the measured one and its dE/dP 7 meV per GPa, though a soft crystal's error per GPa can be many times that, and those tests say nothing of a magnet's slopes."}, "notes": ["Its molecules, chains or layers are only weakly bound to one another, so the modulus, and any slope per GPa, is rough.", "The remaining notes are on the crystal's structure and ground state.", "r²SCAN binds monovalent Cu in oxides too weakly against divalent Cu and the metal, by about 0.1 eV for each Cu atom in our test against measurement. So it makes Cu₂O unstable against CuO and Cu, though the real one is stable.", "Without a U, the gap in r²SCAN+rVV10 of a compound with moments on an open d shell can be several times too narrow.", "r²SCAN+rVV10 can choose the wrong magnetic order, or give one to a crystal that really has none."], "caution": "Some of these results are doubtful; see the notes after them.", "values": {"gap_slope_with_pressure_meV_per_GPa": -6.9, "gap_slope_with_log_volume_eV": 0.12, "least_direct_gap_slope_with_log_volume_eV": 0.1, "log_moment_slope_with_log_volume": 0.05, "hydrostatic_bulk_modulus_GPa": 18.1}, "structure": {"cell": {"a": 8.288, "b": 8.62, "c": 8.318, "beta": 99.54}, "sites": [["N", "4e", 0.1843, 0.1136, 0.3506], ["H", "4e", 0.1589, 0.2288, 0.3616], ["H", "4e", 0.1648, 0.0644, 0.4581], ["H", "4e", 0.26, 0.6954, 0.0579], ["H", "4e", 0.3411, 0.2291, 0.6495], ["H", "4e", 0.3445, 0.5696, 0.5468], ["H", "4e", 0.3507, 0.0872, 0.9114], ["H", "4e", 0.3812, 0.5333, 0.8386], ["H", "4e", 0.438, 0.149, 0.4283], ["H", "4e", 0.4818, 0.6543, 0.3339], ["Cu", "4e", 0.0151, 0.027, 0.1787], ["C", "4e", 0.1877, 0.6714, 0.1558], ["C", "4e", 0.3061, 0.0518, 0.0233], ["C", "4e", 0.3557, 0.0911, 0.3297], ["C", "4e", 0.3861, 0.1513, 0.1659], ["O", "4e", 0.1348, 0.0651, -0.001], ["O", "4e", 0.1427, 0.5302, 0.1651], ["O", "4e", 0.1551, 0.722, 0.745]], "relaxed_in": "r²SCAN+rVV10", "starting_structure": "a measured one from the Crystallography Open Database"}, "ground_state": {"method": "r²SCAN+rVV10", "program": "dft", "energy_above_hull_meV_per_atom": 170, "band_gap_eV": 1.83, "magnetic_order": "antiferromagnetic"}, "notes_on_the_results": {"notes": ["With 2% less and more volume (steps of 0.02 in ln V), and the shape and atoms relaxed, in the same magnetic order, the pressure changes by +0.40 and −0.33 GPa, which is a bulk modulus of 18.1 GPa. Each 1% of volume changes a by 0.50%, b by 0.42% and c by 0.06%, and the angles too.", "The r²SCAN+rVV10 gap changes by −3 meV when squeezed and by +2 meV when stretched, so dE/d ln V is 0.12 eV and dE/dP is −6.9 meV per GPa.", "The least direct gap changes by −2 meV when squeezed and by +2 meV when stretched, so its dE/d ln V is 0.10 eV and its dE/dP is −5.4 meV per GPa.", "The integral of the spin density's size, which is 0.06 μB per atom, changes by −0.11% when squeezed and by +0.10% when stretched, so d ln m/d ln V is 0.05.", "A slope of under 1 eV in the volume is within the method's error, so even its sign is unsure."]}, "run_times": {"this_property": ["r²SCAN+rVV10 relaxation in a fixed cell, 9 runs (72 atoms, 72 k-points, spin-polarised): from 91 s (4 steps) to 5.4 min (8 steps) on 16 vCPUs (AMD EPYC), summing to 31 min.", "r²SCAN+rVV10 single point with band energies, 3 runs (72 atoms, 72 k-points, bands at 47 k-points, spin-polarised): 1.7 to 2.0 min each on 16 vCPUs (AMD EPYC), summing to 5.5 min.", "Together these used 9.8 vCPU-hours."]}}